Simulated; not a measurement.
{"formula": "MgNbVO6", "space_group": "P4_2nm", "property": "band gap under pressure", "method": {"name": "r²SCAN, from cells of slightly less and more volume with the shape and atoms relaxed, at 0 K", "program": "dft", "known_error": "In our tests of r²SCAN on nine mostly stiff crystals without moments, the gap's dE/d ln V was on average 1.0 eV from the measured one and its dE/dP 7 meV per GPa, though a soft crystal's error per GPa can be many times that."}, "notes": ["The remaining notes are on the crystal's structure and ground state.", "The gap in r²SCAN is typically 20 to 30% too narrow, by our tests."], "caution": "Some of these results are doubtful; see the notes after them.", "values": {"gap_slope_with_pressure_meV_per_GPa": 5.8, "gap_slope_with_log_volume_eV": -1.06, "least_direct_gap_slope_with_log_volume_eV": null, "hydrostatic_bulk_modulus_GPa": 183}, "structure": {"cell": {"a": 4.641, "c": 8.901}, "sites": [["Mg", "2a", 0, 0, 0], ["Nb", "2a", 0, 0, 0.3316], ["V", "2a", 0, 0, 0.6673], ["O", "4c", 0.1865, 0.1865, 0.5166], ["O", "4c", 0.198, 0.198, 0.824], ["O", "4c", 0.2104, 0.2104, 0.1809]], "relaxed_in": "r²SCAN", "starting_structure": "a calculated one from the Alexandria database"}, "ground_state": {"method": "r²SCAN", "program": "dft", "energy_above_hull_meV_per_atom": 101, "band_gap_eV": 1.33, "magnetic_order": "none"}, "notes_on_the_results": {"notes": ["With 2% less and more volume (steps of 0.02 in ln V), and the shape and atoms relaxed, the pressure changes by +3.85 and −3.46 GPa, which is a bulk modulus of 183 GPa. Each 1% of volume changes a by 0.39% and c by 0.23%.", "The r²SCAN gap changes by +21 meV when squeezed and by −22 meV when stretched, so dE/d ln V is −1.06 eV and dE/dP is 5.8 meV per GPa.", "The least direct gap changes by +32 meV when squeezed and by −22 meV when stretched. Those make no single slope. The squeezed side alone gives a dE/d ln V of −1.59 eV and the stretched side −1.08, and neither counts as a result.", "A small strain leads to a lower energy, so the structure may be unstable, and these results are for it with its symmetry kept."]}, "run_times": {"this_property": ["r²SCAN relaxation in a fixed cell, 5 runs (18 atoms, 192 k-points): from 11 s (2 steps) to 23 s (7 steps) on 16 vCPUs (AMD EPYC), summing to 86 s.", "r²SCAN single point with band energies, 3 runs (18 atoms, 75 k-points): from 14 s (bands at 30 k-points) to 15 s (bands at 31 k-points) on 4 vCPUs (AMD EPYC), summing to 43 s.", "Together these used 26 vCPU-minutes."]}}